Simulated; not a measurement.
{"material": "ZrMo₂ on c-BN(110)", "family": "contacts to nitride semiconductors", "design": {"semiconductor": "c-BN", "face": "(110)", "contact": "ZrMo2"}, "name": "ZrMo₂ on c-BN(110)", "semiconductor": "c-BN", "semiconductor_face": "(110)", "contact": "ZrMo2", "contact_structure": "relaxed from COD 1522745", "contact_space_group": "Fd-3m", "spin": "none, so any magnetic order is left out", "terminating_element": null, "segregated_element": null, "method": "Periodic cells of alternating semiconductor and contact, each with two interfaces and its own orientation of the contact, which takes the strain. The learned potential PET-MAD chose each cell's endings and arrangement. Our DFT code then relaxed all but the semiconductor's middle in r²SCAN (PAW, 480 eV). A barrier joins r²SCAN's Fermi level to the bulk's HSE06 band edges through the electrostatic potential in that middle, with spin–orbit coupling in the valence edge. It and the interface energy are means of the cell's two interfaces. The interface energy is against the bulk semiconductor and the strained contact, whose strain energy is the learned potential's, at the chemical potentials given, which are in the middle of any range that is left free, and against the pure element for any added atoms. That with no reservoir has each cell at the potentials that favour it least, of those that the two crystals allow. A relaxation has settled once its forces are under 0.12 eV/Å and the next step promises under 0.03 eV, or once they are under 0.35 eV/Å and two steps have gained under 0.03 eV.", "check_against_measurements": {"summary": "This method failed its comparison with measurements on such contacts. Against published electron barriers of 13 contacts on GaN and AlN, it was 1.16 eV off (root mean square), though studies of n-type and p-type layers differ by more than that among themselves. Within one study, the difference between two contacts was 1.00 eV off, which is worse than the 0.42 eV of predicting none. AlGaN₂, BN, most compounds and interface energies are unchecked. That comparison came before the search was made to favour stoichiometric faces, and a rerun of most of its cases was still worse than predicting none. The calculated gaps of GaN and AlN are 3.15 and 5.61 eV, against a measured 3.43 (Liu et al., MRS Proceedings) and 6.02 (Physical Review B 82, 075208, 2010). So these values are this method's, and aren't known to be a real contact's.", "properties": {}}, "notes": ["every interface is clean and at 0 K; the search lets the outer 3 to 4 Å of each crystal mix, which for a reactive metal can take up most or all of the contact, as that may be only 11 Å thick", "the search is short and can miss the lowest arrangement, and the barriers have no image lowering or band bending", "the k-mesh is shifted to leave out the zone's centre, so states at a band's very edge aren't sampled; a negative barrier means that the Fermi level lies in the band, and its size is rough", "VASP supplied the band edges' small steps from the k-mesh to the true extrema, and the spin–orbit shift", "in choosing the cells, any more or less N than a stoichiometric face has was priced at whichever end of the semiconductor's range of chemical potentials favours it least"], "electron_barrier_eV": 3.11, "hole_barrier_eV": 2.68, "hse06_band_gap_eV": 5.78, "interface_energy_J_per_m2": 3.11, "interface_energy_with_no_reservoir_J_per_m2": 3.36, "values_are": "means over the cells", "cells_without_a_result": 0, "barrier_standard_error_eV": 0.31, "barrier_standard_error_is": "from these cells' scatter", "chemical_potentials_against_the_elements_eV": {"B": -1.32, "N": -1.32, "Zr": -0.2, "Mo": -0.1}, "cells": [{"contact_face": "(100)", "contact_strains_percent": [0.9, -4.8], "area_angstrom2": 55.4, "formula": "B88Mo28N90Zr16", "electron_barrier_eV": 3.35, "hole_barrier_eV": 2.43, "interface_energy_J_per_m2": 2.92, "k_mesh": [6, 4, 1], "largest_force_eV_per_angstrom": 0.139, "relaxation_settled": true, "thickest_mixed_layer_angstrom": 0.0, "contact_atoms": 44, "contact_atoms_over_3.6_angstrom_from_the_semiconductors": 28, "structure_from_the_learned_potential": {"lattice_angstrom": [[5.11, 0.0, 0.0], [0.0, 10.84, 0.0], [-0.022, 4.514, 33.623]], "species": ["Mo", "Mo", "Mo", "Mo", "Zr", "Zr", "Mo", "Mo", "Mo", "Mo", "Zr", "Zr", "N", "N", "B", "N", "B", "N", "N", "N", "B", "B", "B", "N", "N", "B", "B", "N", "B", "B", "B", "N", "B", "N", "N", "B", "N", "B", "N", "B", "N", "N", "N", "N", "B", "B", "B", "B", "B", "N", "B", "N", "B", "B", "B", "N", "N", "N", "N", "B", "B", "B", "N", "N", "N", "N", "B", "B", "B", "N", "N", "N", "N", "N", "N", "N", "N", "B", "B", "B", "B", "B", "B", "N", "N", "N", "N", "N", "N", "B", "B", "B", "B", "B", "B", "N", "N", "N", "N", "N", "N", "B", "B", "B", "B", "B", "B", "N", "N", "N", "N", "N", "N", "B", "B", "B", "B", "B", "B", "N", "N", "N", "N", "N", "N", "B", "B", "B", "B", "B", "B", "N", "N", "N", "N", "N", "N", "B", "B", "B", "B", "B", "B", "N", "N", "N", "N", "B", "B", "B", "B", "B", "B", "N", "N", "B", "N", "B", "N", "N", "B", "N", "N", "N", "B", "B", "B", "N", "N", "N", "B", "B", "B", "B", "N", "B", "B", "N", "N", "B", "B", "N", "N", "N", "B", "B", "N", "B", "N", "N", "Zr", "Zr", "Mo", "Mo", "Mo", "Mo", "Zr", "Zr", "Mo", "Mo", "Mo", "Mo", "Zr", "Zr", "Mo", "Mo", "Mo", "Mo", "Zr", "Zr", "Mo", "Mo", "Mo", "Mo", "Zr", "Zr", "Mo", "Mo", "Mo", "Mo", "Zr", "Zr"], "cartesian_positions_angstrom": [[1.28, 8.272, -13.776], [1.282, 5.41, -13.66], [1.28, 0.067, -13.523], [1.28, 2.785, -13.402], [3.837, 6.87, -12.86], [3.834, 1.363, -12.627], [2.612, 9.511, -11.586], [5.057, 9.513, -11.585], [5.043, 4.104, -11.404], [2.62, 4.104, -11.405], [1.276, 6.946, -11.202], [1.274, 1.358, -10.422], [2.619, 2.813, -9.651], [5.045, 2.816, -9.65], [1.283, 9.104, -9.543], [2.536, 9.979, -9.537], [3.831, 5.433, -9.533], [2.531, 6.225, -9.529], [0.018, 6.226, -9.534], [0.025, 9.974, -9.534], [3.834, 9.169, -9.532], [1.274, 5.345, -9.458], [3.833, 2.013, -9.438], [3.832, 8.117, -8.366], [1.275, 8.103, -8.338], [2.56, 7.212, -8.313], [5.104, 7.21, -8.316], [3.834, 0.947, -8.313], [2.551, 3.595, -8.288], [-0.0, 3.597, -8.289], [2.55, 0.037, -8.262], [3.828, 4.503, -8.272], [0.015, 0.044, -8.268], [1.276, 4.461, -8.251], [1.284, 0.871, -8.229], [3.836, 9.022, -7.02], [2.57, 9.921, -7.019], [1.275, 1.805, -7.016], [2.558, 6.332, -7.016], [1.276, 9.041, -7.026], [5.095, 9.929, -7.027], [5.109, 6.329, -7.022], [2.556, 2.703, -7.018], [5.104, 2.708, -7.016], [3.834, 5.423, -7.003], [1.281, 5.426, -6.992], [3.832, 1.824, -6.993], [5.117, 7.226, -5.744], [2.558, 7.232, -5.74], [3.839, 8.124, -5.749], [2.551, 3.611, -5.737], [1.279, 8.137, -5.757], [5.104, -0.005, -5.738], [2.557, -0.004, -5.738], [0.0, 3.62, -5.743], [1.275, 0.893, -5.73], [3.829, 0.907, -5.739], [3.829, 4.519, -5.736], [1.275, 4.522, -5.736], [1.274, 1.807, -4.466], [1.276, 9.031, -4.465], [3.831, 9.032, -4.467], [0.0, 6.322, -4.469], [2.556, 2.701, -4.467], [2.55, 6.322, -4.47], [5.108, 9.93, -4.47], [3.836, 1.808, -4.458], [3.831, 5.426, -4.464], [1.277, 5.422, -4.462], [2.552, 9.93, -4.471], [-0.003, 2.714, -4.476], [3.832, 4.517, -3.194], [3.832, 8.13, -3.194], [3.832, 0.903, -3.194], [1.278, 4.517, -3.194], [1.278, 8.13, -3.194], [1.278, 0.903, -3.194], [0.0, 7.227, -3.194], [0.0, 0.0, -3.194], [0.0, 3.613, -3.194], [2.555, 7.227, -3.194], [2.555, 0.0, -3.194], [2.555, 3.613, -3.194], [0.0, 6.323, -1.916], [0.0, 9.936, -1.916], [0.0, 2.71, -1.916], [2.555, 6.323, -1.916], [2.555, 9.936, -1.916], [2.555, 2.71, -1.916], [1.278, 9.033, -1.916], [1.278, 1.807, -1.916], [1.278, 5.42, -1.916], [3.832, 9.033, -1.916], [3.832, 1.807, -1.916], [3.832, 5.42, -1.916], [1.278, 8.13, -0.639], [1.278, 0.903, -0.639], [1.278, 4.517, -0.639], [3.832, 8.13, -0.639], [3.832, 0.903, -0.639], [3.832, 4.517, -0.639], [2.555, 0.0, -0.639], [2.555, 3.613, -0.639], [2.555, 7.227, -0.639], [5.11, 0.0, -0.639], [5.11, 3.613, -0.639], [5.11, 7.227, -0.639], [2.555, 9.936, 0.639], [2.555, 2.71, 0.639], [2.555, 6.323, 0.639], [0.0, 9.936, 0.639], [0.0, 2.71, 0.639], [0.0, 6.323, 0.639], [3.832, 1.807, 0.639], [3.832, 5.42, 0.639], [3.832, 9.033, 0.639], [1.278, 1.807, 0.639], [1.278, 5.42, 0.639], [1.278, 9.033, 0.639], [3.832, 0.903, 1.916], [3.832, 4.517, 1.916], [3.832, 8.13, 1.916], [1.278, 0.903, 1.916], [1.278, 4.517, 1.916], [1.278, 8.13, 1.916], [0.0, 3.613, 1.916], [0.0, 7.227, 1.916], [0.0, 0.0, 1.916], [2.555, 3.613, 1.916], [2.555, 7.227, 1.916], [2.555, 0.0, 1.916], [0.0, 2.71, 3.194], [0.0, 6.323, 3.194], [0.0, 9.936, 3.194], [2.555, 2.71, 3.194], [2.555, 6.323, 3.194], [2.555, 9.936, 3.194], [1.278, 5.42, 3.194], [1.278, 9.033, 3.194], [1.278, 1.807, 3.194], [3.832, 5.42, 3.194], [3.832, 9.033, 3.194], [3.832, 1.807, 3.194], [1.275, 8.122, 4.462], [3.827, 8.12, 4.471], [1.278, 0.899, 4.464], [3.827, 0.902, 4.467], [2.551, 7.22, 4.463], [2.555, -0.003, 4.465], [-0.002, 7.22, 4.463], [2.553, 3.611, 4.47], [-0.002, 0.002, 4.464], [0.0, 3.612, 4.47], [1.276, 4.514, 4.482], [3.829, 4.506, 4.479], [3.83, 9.043, 5.722], [5.106, 9.928, 5.738], [1.28, 1.808, 5.722], [2.554, 9.925, 5.735], [2.56, 2.714, 5.744], [3.835, 1.805, 5.733], [5.108, 2.714, 5.744], [5.095, 6.314, 5.751], [2.563, 6.314, 5.749], [1.276, 9.023, 5.752], [3.83, 5.409, 5.752], [1.275, 5.418, 5.755], [1.27, 8.101, 6.964], [1.274, 0.845, 6.976], [3.831, 0.886, 6.996], [2.536, 7.275, 6.99], [0.009, 7.272, 6.992], [0.002, 10.821, 7.013], [2.549, 10.822, 7.007], [3.83, 8.168, 7.041], [5.106, 3.595, 7.041], [2.556, 3.596, 7.04], [1.275, 4.487, 7.071], [3.83, 4.495, 7.094], [3.827, 9.231, 8.167], [1.276, 1.74, 8.178], [2.54, 2.618, 8.261], [0.009, 2.614, 8.262], [2.537, 6.37, 8.259], [3.829, 1.813, 8.257], [3.834, 5.555, 8.261], [0.017, 6.372, 8.263], [1.276, 5.5, 8.268], [2.615, 10.033, 8.367], [5.041, 10.029, 8.368], [1.273, 8.572, 9.146], [1.275, 3.339, 9.928], [2.616, 0.489, 10.116], [5.041, 0.489, 10.12], [2.606, 5.897, 10.318], [5.056, 5.897, 10.318], [3.832, 8.587, 11.359], [3.834, 3.266, 11.59], [1.275, 10.012, 12.125], [1.273, 7.298, 12.263], [1.275, 1.799, 12.374], [1.276, 4.666, 12.506], [3.831, 0.481, 13.19], [3.829, 5.969, 13.306], [2.544, 8.659, 14.19], [2.55, 3.222, 14.3], [0.001, 8.66, 14.19], [-0.004, 3.223, 14.302], [1.271, 0.488, 15.168], [1.271, 5.971, 15.248], [3.823, 9.962, 16.153], [3.822, 4.617, 16.199], [3.825, 7.298, 16.205], [3.823, 1.86, 16.152], [1.267, 8.627, 17.158], [1.265, 3.244, 17.132], [-0.008, 5.955, 18.179], [-0.01, 0.494, 18.038], [2.536, 5.955, 18.178], [2.541, 0.494, 18.037], [3.819, 8.613, 19.155], [3.817, 3.248, 19.053]]}, "structure_relaxed_in_r2scan": {"lattice_angstrom": [[5.11, 0.0, 0.0], [0.0, 10.84, 0.0], [-0.003, 4.498, 33.725]], "species": ["Mo", "Mo", "Mo", "Mo", "Zr", "Zr", "Mo", "Mo", "Mo", "Mo", "Zr", "Zr", "N", "N", "B", "N", "B", "N", "N", "N", "B", "B", "B", "N", "N", "B", "B", "N", "B", "B", "B", "N", "B", "N", "N", "B", "N", "B", "N", "B", "N", "N", "N", "N", "B", "B", "B", "B", "B", "N", "B", "N", "B", "B", "B", "N", "N", "N", "N", "B", "B", "B", "N", "N", "N", "N", "B", "B", "B", "N", "N", "N", "N", "N", "N", "N", "N", "B", "B", "B", "B", "B", "B", "N", "N", "N", "N", "N", "N", "B", "B", "B", "B", "B", "B", "N", "N", "N", "N", "N", "N", "B", "B", "B", "B", "B", "B", "N", "N", "N", "N", "N", "N", "B", "B", "B", "B", "B", "B", "N", "N", "N", "N", "N", "N", "B", "B", "B", "B", "B", "B", "N", "N", "N", "N", "N", "N", "B", "B", "B", "B", "B", "B", "N", "N", "N", "N", "B", "B", "B", "B", "B", "B", "N", "N", "B", "N", "B", "N", "N", "B", "N", "N", "N", "B", "B", "B", "N", "N", "N", "B", "B", "B", "B", "N", "B", "B", "N", "N", "B", "B", "N", "N", "N", "B", "B", "N", "B", "N", "N", "Zr", "Zr", "Mo", "Mo", "Mo", "Mo", "Zr", "Zr", "Mo", "Mo", "Mo", "Mo", "Zr", "Zr", "Mo", "Mo", "Mo", "Mo", "Zr", "Zr", "Mo", "Mo", "Mo", "Mo", "Zr", "Zr", "Mo", "Mo", "Mo", "Mo", "Zr", "Zr"], "cartesian_positions_angstrom": [[1.278, 8.228, -13.75], [1.278, 5.413, -13.638], [1.278, 0.052, -13.587], [1.278, 2.741, -13.5], [3.833, 6.81, -12.824], [3.833, 1.341, -12.709], [2.614, 9.531, -11.636], [5.052, 9.531, -11.635], [5.047, 4.034, -11.464], [2.619, 4.034, -11.464], [1.278, 6.916, -11.155], [1.278, 1.334, -10.405], [2.617, 2.775, -9.653], [5.049, 2.775, -9.653], [1.278, 9.13, -9.539], [2.533, 9.997, -9.546], [3.832, 5.431, -9.566], [2.55, 6.249, -9.532], [0.005, 6.249, -9.532], [0.024, 9.996, -9.546], [3.833, 9.181, -9.536], [1.278, 5.332, -9.479], [3.833, 2.04, -9.392], [3.834, 8.133, -8.367], [1.276, 8.117, -8.343], [2.559, 7.22, -8.337], [5.106, 7.217, -8.335], [3.834, 0.945, -8.314], [2.554, 3.601, -8.304], [0.001, 3.601, -8.304], [2.54, 0.049, -8.273], [3.833, 4.499, -8.292], [0.018, 0.048, -8.272], [1.277, 4.458, -8.271], [1.278, 0.876, -8.23], [3.832, 9.03, -7.034], [2.566, 9.934, -7.023], [1.278, 1.805, -7.029], [2.555, 6.33, -7.024], [1.278, 9.038, -7.035], [5.099, 9.931, -7.023], [5.109, 6.326, -7.022], [2.557, 2.706, -7.018], [5.109, 2.706, -7.018], [3.831, 5.422, -7.029], [1.279, 5.422, -7.012], [3.833, 1.827, -6.995], [5.11, 7.228, -5.751], [2.555, 7.229, -5.752], [3.833, 8.128, -5.756], [2.554, 3.619, -5.746], [1.277, 8.135, -5.757], [5.111, -0.001, -5.742], [2.553, -0.0, -5.742], [0.001, 3.619, -5.746], [1.277, 0.902, -5.734], [3.832, 0.904, -5.744], [3.832, 4.521, -5.746], [1.278, 4.522, -5.74], [1.277, 1.806, -4.467], [1.278, 9.033, -4.471], [3.832, 9.033, -4.472], [0.001, 6.325, -4.47], [2.554, 2.712, -4.471], [2.555, 6.326, -4.471], [5.11, 9.935, -4.47], [3.832, 1.81, -4.465], [3.833, 5.422, -4.47], [1.278, 5.423, -4.466], [2.555, 9.935, -4.47], [-0.001, 2.713, -4.471], [3.832, 4.517, -3.194], [3.832, 8.13, -3.194], [3.832, 0.903, -3.194], [1.278, 4.517, -3.194], [1.278, 8.13, -3.194], [1.278, 0.903, -3.194], [0.0, 7.227, -3.194], [0.0, 0.0, -3.194], [0.0, 3.613, -3.194], [2.555, 7.227, -3.194], [2.555, 0.0, -3.194], [2.555, 3.613, -3.194], [0.0, 6.323, -1.916], [0.0, 9.936, -1.916], [0.0, 2.71, -1.916], [2.555, 6.323, -1.916], [2.555, 9.936, -1.916], [2.555, 2.71, -1.916], [1.278, 9.033, -1.916], [1.278, 1.807, -1.916], [1.278, 5.42, -1.916], [3.832, 9.033, -1.916], [3.832, 1.807, -1.916], [3.832, 5.42, -1.916], [1.278, 8.13, -0.639], [1.278, 0.903, -0.639], [1.278, 4.517, -0.639], [3.832, 8.13, -0.639], [3.832, 0.903, -0.639], [3.832, 4.517, -0.639], [2.555, 0.0, -0.639], [2.555, 3.613, -0.639], [2.555, 7.227, -0.639], [5.11, 0.0, -0.639], [5.11, 3.613, -0.639], [5.11, 7.227, -0.639], [2.555, 9.936, 0.639], [2.555, 2.71, 0.639], [2.555, 6.323, 0.639], [0.0, 9.936, 0.639], [0.0, 2.71, 0.639], [0.0, 6.323, 0.639], [3.832, 1.807, 0.639], [3.832, 5.42, 0.639], [3.832, 9.033, 0.639], [1.278, 1.807, 0.639], [1.278, 5.42, 0.639], [1.278, 9.033, 0.639], [3.832, 0.903, 1.916], [3.832, 4.517, 1.916], [3.832, 8.13, 1.916], [1.278, 0.903, 1.916], [1.278, 4.517, 1.916], [1.278, 8.13, 1.916], [0.0, 3.613, 1.916], [0.0, 7.227, 1.916], [0.0, 0.0, 1.916], [2.555, 3.613, 1.916], [2.555, 7.227, 1.916], [2.555, 0.0, 1.916], [0.0, 2.71, 3.194], [0.0, 6.323, 3.194], [0.0, 9.936, 3.194], [2.555, 2.71, 3.194], [2.555, 6.323, 3.194], [2.555, 9.936, 3.194], [1.278, 5.42, 3.194], [1.278, 9.033, 3.194], [1.278, 1.807, 3.194], [3.832, 5.42, 3.194], [3.832, 9.033, 3.194], [3.832, 1.807, 3.194], [1.278, 8.129, 4.46], [3.833, 8.129, 4.47], [1.278, 0.906, 4.466], [3.832, 0.905, 4.469], [2.553, 7.226, 4.466], [2.555, 0.004, 4.469], [0.002, 7.225, 4.466], [2.555, 3.611, 4.475], [-0.0, 0.004, 4.468], [-0.0, 3.612, 4.475], [1.278, 4.517, 4.479], [3.832, 4.512, 4.478], [3.833, 9.054, 5.718], [5.109, 9.933, 5.742], [1.278, 1.808, 5.736], [2.556, 9.933, 5.742], [2.555, 2.715, 5.749], [3.832, 1.81, 5.75], [5.11, 2.714, 5.749], [5.1, 6.318, 5.746], [2.565, 6.319, 5.746], [1.277, 9.031, 5.755], [3.832, 5.418, 5.755], [1.277, 5.423, 5.757], [1.277, 8.102, 6.954], [1.278, 0.845, 6.995], [3.832, 0.886, 7.013], [2.538, 7.274, 6.996], [0.016, 7.274, 6.996], [0.0, 10.827, 7.029], [2.554, 10.826, 7.029], [3.832, 8.172, 7.037], [5.106, 3.604, 7.061], [2.559, 3.605, 7.061], [1.277, 4.504, 7.065], [3.833, 4.519, 7.088], [3.832, 9.263, 8.118], [1.278, 1.715, 8.204], [2.551, 2.634, 8.255], [0.003, 2.634, 8.255], [2.532, 6.381, 8.269], [3.832, 1.814, 8.289], [3.832, 5.565, 8.258], [0.022, 6.381, 8.269], [1.278, 5.515, 8.262], [2.616, 9.998, 8.376], [5.049, 9.998, 8.376], [1.277, 8.556, 9.129], [1.277, 3.3, 9.874], [2.618, 0.412, 10.191], [5.046, 0.412, 10.191], [2.613, 5.913, 10.358], [5.051, 5.913, 10.358], [3.832, 8.557, 11.437], [3.832, 3.189, 11.543], [1.276, 9.945, 12.231], [1.277, 7.266, 12.314], [1.277, 1.79, 12.351], [1.277, 4.608, 12.467], [3.831, 0.424, 13.217], [3.831, 5.928, 13.34], [2.551, 8.611, 14.267], [2.558, 3.17, 14.313], [0.001, 8.611, 14.268], [-0.005, 3.17, 14.313], [1.276, 0.452, 15.208], [1.276, 5.921, 15.282], [3.831, 9.938, 16.214], [3.831, 4.556, 16.226], [3.831, 7.259, 16.254], [3.831, 1.815, 16.2], [1.276, 8.595, 17.23], [1.276, 3.198, 17.174], [0.0, 5.906, 18.197], [-0.006, 0.457, 18.118], [2.551, 5.906, 18.197], [2.557, 0.457, 18.118], [3.83, 8.559, 19.229], [3.83, 3.21, 19.109]]}}, {"contact_face": "(100)", "contact_strains_percent": [0.9, -4.8], "area_angstrom2": 55.4, "formula": "B93Mo24N94Zr14", "electron_barrier_eV": 3.47, "hole_barrier_eV": 2.31, "interface_energy_J_per_m2": 3.19, "rough_electron_barriers_at_the_semiconductors_upper_and_lower_faces_from_the_field_in_its_middle_eV": [3.31, 3.62], "k_mesh": [4, 4, 1], "largest_force_eV_per_angstrom": 0.165, "relaxation_settled": true, "thickest_mixed_layer_angstrom": 0.3, "contact_atoms": 38, "contact_atoms_over_3.6_angstrom_from_the_semiconductors": 22, "structure_from_the_learned_potential": {"lattice_angstrom": [[0.0, 7.227, 0.0], [-7.665, 0.0, 0.0], [1.882, -1.373, 32.587]], "species": ["Mo", "Mo", "Mo", "Mo", "Zr", "Zr", "Mo", "Mo", "Mo", "Mo", "B", "Zr", "Zr", "N", "N", "N", "B", "N", "N", "N", "B", "B", "B", "B", "N", "B", "B", "N", "N", "N", "B", "B", "N", "B", "N", "N", "B", "B", "N", "N", "B", "N", "B", "N", "N", "B", "B", "B", "B", "B", "B", "N", "N", "N", "B", "B", "N", "N", "N", "B", "B", "N", "B", "N", "B", "B", "N", "B", "N", "N", "N", "N", "N", "N", "N", "N", "N", "B", "B", "B", "B", "B", "B", "N", "N", "N", "N", "N", "N", "B", "B", "B", "B", "B", "B", "N", "N", "N", "N", "N", "N", "B", "B", "B", "B", "B", "B", "N", "N", "N", "N", "N", "N", "B", "B", "B", "B", "B", "B", "N", "N", "N", "N", "N", "N", "B", "B", "B", "B", "B", "B", "N", "N", "N", "N", "N", "N", "B", "B", "B", "B", "B", "B", "N", "B", "B", "N", "N", "N", "B", "B", "B", "N", "N", "B", "B", "B", "N", "N", "N", "N", "N", "N", "B", "B", "B", "B", "N", "B", "B", "B", "N", "B", "N", "B", "N", "N", "B", "N", "B", "B", "N", "N", "N", "N", "B", "B", "N", "B", "N", "B", "B", "N", "B", "B", "N", "N", "N", "Zr", "B", "Zr", "Mo", "Mo", "Mo", "Mo", "Zr", "Zr", "Mo", "Mo", "Mo", "Mo", "Zr", "Zr", "Mo", "Mo", "Mo", "Mo", "Zr", "Zr", "Mo", "Mo", "Mo", "Mo", "Zr", "Zr"], "cartesian_positions_angstrom": [[-4.333, 3.769, -13.488], [-6.28, 1.982, -13.475], [-0.542, 0.18, -13.388], [-2.404, 5.547, -13.397], [-5.347, 6.419, -12.802], [-1.455, 2.87, -11.96], [-4.396, 1.883, -11.676], [-0.332, 5.586, -11.516], [-2.488, 0.159, -11.486], [-6.384, 3.731, -11.398], [-4.578, 7.158, -10.72], [-3.702, 4.806, -10.44], [-6.782, 0.996, -10.412], [-5.021, 2.808, -9.74], [-0.091, 2.792, -9.725], [-5.186, 6.454, -9.59], [-6.376, 5.466, -9.589], [-2.442, 6.404, -9.586], [-2.568, 2.73, -9.566], [-7.641, 6.293, -9.519], [-1.308, 1.942, -9.514], [-3.83, 1.906, -9.481], [-1.272, 5.538, -9.415], [-7.662, 3.614, -8.368], [-6.378, 4.513, -8.338], [-5.108, 3.603, -8.314], [-2.572, 0.01, -8.314], [-1.286, 0.927, -8.291], [-3.853, 0.923, -8.298], [-1.283, 4.517, -8.278], [-2.564, 3.628, -8.244], [-5.122, 0.008, -8.243], [-3.836, 4.457, -8.234], [-0.004, 0.016, -8.215], [-6.402, 0.841, -8.21], [-0.004, 2.721, -7.048], [-3.83, 5.406, -7.021], [-6.399, 1.8, -7.02], [-5.128, 2.693, -7.032], [-2.563, 6.331, -7.03], [-6.387, 5.415, -7.02], [-5.106, 6.304, -7.009], [-1.273, 1.819, -7.0], [-2.552, 2.698, -6.998], [-0.014, 6.31, -6.993], [-1.289, 5.426, -6.985], [-3.846, 1.808, -6.999], [-7.669, 3.622, -5.752], [-2.556, 0.007, -5.746], [-5.112, 3.617, -5.746], [-5.122, 0.001, -5.732], [-3.843, 0.904, -5.744], [-6.393, 4.52, -5.756], [-1.29, 4.513, -5.738], [-2.56, 3.611, -5.723], [-7.663, 0.005, -5.722], [-1.27, 0.908, -5.746], [-3.83, 4.51, -5.731], [-6.398, 0.904, -5.729], [-3.838, 1.812, -4.467], [-6.387, 1.81, -4.469], [-7.666, 2.715, -4.478], [-1.284, 5.424, -4.465], [-5.115, 2.715, -4.473], [-6.393, 5.421, -4.464], [-1.278, 1.812, -4.467], [-2.558, 2.71, -4.462], [-3.835, 5.42, -4.464], [-2.56, 6.33, -4.468], [-5.116, 6.322, -4.466], [-0.006, 6.326, -4.462], [-1.278, 4.517, -3.194], [-1.278, 0.903, -3.194], [-6.387, 4.517, -3.194], [-6.387, 0.903, -3.194], [-3.832, 4.517, -3.194], [-3.832, 0.903, -3.194], [0.0, 0.0, -3.194], [0.0, 3.613, -3.194], [-5.11, 0.0, -3.194], [-5.11, 3.613, -3.194], [-2.555, 0.0, -3.194], [-2.555, 3.613, -3.194], [0.0, 6.323, -1.916], [0.0, 2.71, -1.916], [-5.11, 6.323, -1.916], [-5.11, 2.71, -1.916], [-2.555, 6.323, -1.916], [-2.555, 2.71, -1.916], [-6.387, 1.807, -1.916], [-6.387, 5.42, -1.916], [-3.832, 1.807, -1.916], [-3.832, 5.42, -1.916], [-1.278, 1.807, -1.916], [-1.278, 5.42, -1.916], [-6.387, 0.903, -0.639], [-6.387, 4.517, -0.639], [-3.832, 0.903, -0.639], [-3.832, 4.517, -0.639], [-1.278, 0.903, -0.639], [-1.278, 4.517, -0.639], [-5.11, 3.613, -0.639], [-5.11, 7.227, -0.639], [-2.555, 3.613, -0.639], [-2.555, 7.227, -0.639], [0.0, 3.613, -0.639], [0.0, 7.227, -0.639], [-5.11, 2.71, 0.639], [-5.11, 6.323, 0.639], [-2.555, 2.71, 0.639], [-2.555, 6.323, 0.639], [-7.665, 2.71, 0.639], [-7.665, 6.323, 0.639], [-3.832, 5.42, 0.639], [-3.832, 1.807, 0.639], [-1.278, 5.42, 0.639], [-1.278, 1.807, 0.639], [-6.387, 5.42, 0.639], [-6.387, 1.807, 0.639], [-3.832, 4.517, 1.916], [-3.832, 0.903, 1.916], [-1.278, 4.517, 1.916], [-1.278, 0.903, 1.916], [-6.387, 4.517, 1.916], [-6.387, 0.903, 1.916], [-2.555, 0.0, 1.916], [-2.555, 3.613, 1.916], [0.0, 0.0, 1.916], [0.0, 3.613, 1.916], [-5.11, 0.0, 1.916], [-5.11, 3.613, 1.916], [-2.555, 6.323, 3.194], [-2.555, 2.71, 3.194], [0.0, 6.323, 3.194], [0.0, 2.71, 3.194], [-5.11, 6.323, 3.194], [-5.11, 2.71, 3.194], [-1.278, 1.807, 3.194], [-1.278, 5.42, 3.194], [-6.387, 1.807, 3.194], [-6.387, 5.42, 3.194], [-3.832, 1.807, 3.194], [-3.832, 5.42, 3.194], [-1.274, 4.513, 4.453], [-7.66, 3.61, 4.452], [-2.557, 3.618, 4.454], [-6.391, 4.513, 4.472], [-1.284, 0.906, 4.468], [-6.39, 0.907, 4.48], [-7.665, 0.004, 4.463], [-5.109, 3.612, 4.467], [-2.561, -0.001, 4.466], [-3.833, 4.517, 4.48], [-3.836, 0.904, 4.475], [-5.112, 0.002, 4.47], [-1.278, 5.431, 5.703], [-1.286, 1.826, 5.715], [-0.004, 6.336, 5.732], [-2.555, 6.328, 5.737], [-2.566, 2.72, 5.743], [-7.662, 2.71, 5.736], [-5.118, 2.713, 5.745], [-5.102, 6.321, 5.755], [-6.384, 1.812, 5.746], [-6.388, 5.428, 5.746], [-3.839, 1.812, 5.746], [-3.825, 5.416, 5.766], [-1.28, 4.492, 6.96], [-7.653, 3.635, 6.948], [-2.571, 3.634, 6.986], [-0.004, -0.001, 7.025], [-1.284, 0.918, 7.035], [-5.098, -0.006, 7.022], [-3.818, 0.893, 7.033], [-2.563, -0.011, 7.027], [-6.397, 4.52, 7.04], [-6.395, 0.881, 7.041], [-5.113, 3.616, 7.042], [-3.832, 4.511, 7.068], [-1.276, 1.949, 8.117], [-1.272, 5.448, 8.165], [-0.05, 6.33, 8.228], [-2.522, 6.306, 8.248], [-5.119, 2.651, 8.239], [0.001, 2.69, 8.305], [-6.364, 1.786, 8.308], [-3.828, 1.808, 8.321], [-5.099, 6.32, 8.326], [-6.44, 5.478, 8.337], [-2.536, 2.705, 8.338], [-3.797, 5.421, 8.415], [-0.012, 3.764, 9.365], [-1.262, 4.559, 9.438], [-5.083, 0.06, 9.468], [-2.507, 3.764, 9.574], [-6.529, 4.654, 9.656], [-3.867, 0.998, 9.641], [-3.72, 4.578, 9.728], [-1.383, 6.905, 10.159], [-6.477, 0.769, 10.174], [-5.224, 3.144, 10.398], [-6.309, 6.023, 11.36], [-0.681, 4.147, 11.418], [-2.341, 2.21, 11.469], [-4.458, 0.533, 11.55], [-3.443, 5.072, 12.164], [-7.283, 1.507, 12.358], [-0.52, 5.989, 13.304], [-6.276, 4.212, 13.312], [-2.437, 0.552, 13.333], [-4.344, 2.416, 13.342], [-5.344, 6.902, 14.33], [-1.496, 3.289, 14.302], [-0.529, 0.575, 15.266], [-4.355, 4.201, 15.246], [-6.296, 2.399, 15.261], [-2.442, 5.996, 15.225], [-3.417, 1.481, 16.219], [-7.243, 5.095, 16.241], [-0.503, 2.382, 17.227], [-4.399, 6.013, 17.154], [-6.303, 0.589, 17.255], [-2.43, 4.162, 17.153], [-5.368, 3.261, 18.175], [-1.472, 6.908, 18.139]]}, "structure_relaxed_in_r2scan": {"lattice_angstrom": [[0.0, 7.227, 0.0], [-7.665, 0.0, 0.0], [1.743, -1.555, 32.678]], "species": ["Mo", "Mo", "Mo", "Mo", "Zr", "Zr", "Mo", "Mo", "Mo", "Mo", "B", "Zr", "Zr", "N", "N", "N", "B", "N", "N", "N", "B", "B", "B", "B", "N", "B", "B", "N", "N", "N", "B", "B", "N", "B", "N", "N", "B", "B", "N", "N", "B", "N", "B", "N", "N", "B", "B", "B", "B", "B", "B", "N", "N", "N", "B", "B", "N", "N", "N", "B", "B", "N", "B", "N", "B", "B", "N", "B", "N", "N", "N", "N", "N", "N", "N", "N", "N", "B", "B", "B", "B", "B", "B", "N", "N", "N", "N", "N", "N", "B", "B", "B", "B", "B", "B", "N", "N", "N", "N", "N", "N", "B", "B", "B", "B", "B", "B", "N", "N", "N", "N", "N", "N", "B", "B", "B", "B", "B", "B", "N", "N", "N", "N", "N", "N", "B", "B", "B", "B", "B", "B", "N", "N", "N", "N", "N", "N", "B", "B", "B", "B", "B", "B", "N", "B", "B", "N", "N", "N", "B", "B", "B", "N", "N", "B", "B", "B", "N", "N", "N", "N", "N", "N", "B", "B", "B", "B", "N", "B", "B", "B", "N", "B", "N", "B", "N", "N", "B", "N", "B", "B", "N", "N", "N", "N", "B", "B", "N", "B", "N", "B", "B", "N", "B", "B", "N", "N", "N", "Zr", "B", "Zr", "Mo", "Mo", "Mo", "Mo", "Zr", "Zr", "Mo", "Mo", "Mo", "Mo", "Zr", "Zr", "Mo", "Mo", "Mo", "Mo", "Zr", "Zr", "Mo", "Mo", "Mo", "Mo", "Zr", "Zr"], "cartesian_positions_angstrom": [[-4.297, 3.782, -13.491], [-6.265, 1.985, -13.474], [-0.516, 0.188, -13.407], [-2.384, 5.587, -13.419], [-5.299, 6.447, -12.767], [-1.437, 2.897, -12.002], [-4.383, 1.92, -11.678], [-0.326, 5.589, -11.547], [-2.449, 0.15, -11.483], [-6.348, 3.786, -11.41], [-4.521, 7.209, -10.664], [-3.673, 4.797, -10.395], [-6.778, 1.034, -10.378], [-5.007, 2.817, -9.758], [-0.094, 2.789, -9.719], [-5.177, 6.481, -9.599], [-6.365, 5.483, -9.61], [-2.451, 6.421, -9.58], [-2.574, 2.728, -9.584], [-7.642, 6.309, -9.554], [-1.316, 1.938, -9.533], [-3.82, 1.9, -9.464], [-1.281, 5.542, -9.46], [-7.658, 3.625, -8.389], [-6.367, 4.517, -8.35], [-5.1, 3.618, -8.317], [-2.562, 0.021, -8.32], [-1.273, 0.935, -8.306], [-3.846, 0.93, -8.286], [-1.277, 4.528, -8.304], [-2.556, 3.635, -8.254], [-5.123, 0.025, -8.247], [-3.829, 4.46, -8.235], [-0.0, 0.016, -8.224], [-6.403, 0.846, -8.216], [0.005, 2.726, -7.056], [-3.829, 5.415, -7.041], [-6.398, 1.807, -7.043], [-5.124, 2.701, -7.037], [-2.556, 6.335, -7.03], [-6.382, 5.42, -7.037], [-5.1, 6.312, -7.015], [-1.266, 1.828, -7.018], [-2.543, 2.706, -7.003], [-0.014, 6.309, -7.002], [-1.285, 5.424, -7.009], [-3.836, 1.821, -7.004], [-7.663, 3.622, -5.765], [-2.556, 0.006, -5.75], [-5.11, 3.618, -5.756], [-5.112, 0.001, -5.74], [-3.835, 0.909, -5.741], [-6.386, 4.52, -5.761], [-1.281, 4.52, -5.742], [-2.556, 3.618, -5.736], [-7.661, 0.005, -5.732], [-1.272, 0.907, -5.748], [-3.83, 4.519, -5.738], [-6.39, 0.907, -5.733], [-3.833, 1.811, -4.465], [-6.388, 1.81, -4.47], [-7.666, 2.714, -4.479], [-1.277, 5.422, -4.467], [-5.11, 2.713, -4.475], [-6.388, 5.418, -4.472], [-1.275, 1.809, -4.47], [-2.553, 2.711, -4.466], [-3.833, 5.42, -4.47], [-2.554, 6.326, -4.472], [-5.113, 6.322, -4.468], [0.001, 6.323, -4.466], [-1.278, 4.517, -3.194], [-1.278, 0.903, -3.194], [-6.387, 4.517, -3.194], [-6.387, 0.903, -3.194], [-3.832, 4.517, -3.194], [-3.832, 0.903, -3.194], [0.0, 0.0, -3.194], [0.0, 3.613, -3.194], [-5.11, 0.0, -3.194], [-5.11, 3.613, -3.194], [-2.555, 0.0, -3.194], [-2.555, 3.613, -3.194], [0.0, 6.323, -1.916], [0.0, 2.71, -1.916], [-5.11, 6.323, -1.916], [-5.11, 2.71, -1.916], [-2.555, 6.323, -1.916], [-2.555, 2.71, -1.916], [-6.387, 1.807, -1.916], [-6.387, 5.42, -1.916], [-3.832, 1.807, -1.916], [-3.832, 5.42, -1.916], [-1.278, 1.807, -1.916], [-1.278, 5.42, -1.916], [-6.387, 0.903, -0.639], [-6.387, 4.517, -0.639], [-3.832, 0.903, -0.639], [-3.832, 4.517, -0.639], [-1.278, 0.903, -0.639], [-1.278, 4.517, -0.639], [-5.11, 3.613, -0.639], [-5.11, 7.227, -0.639], [-2.555, 3.613, -0.639], [-2.555, 7.227, -0.639], [0.0, 3.613, -0.639], [0.0, 7.227, -0.639], [-5.11, 2.71, 0.639], [-5.11, 6.323, 0.639], [-2.555, 2.71, 0.639], [-2.555, 6.323, 0.639], [-7.665, 2.71, 0.639], [-7.665, 6.323, 0.639], [-3.832, 5.42, 0.639], [-3.832, 1.807, 0.639], [-1.278, 5.42, 0.639], [-1.278, 1.807, 0.639], [-6.387, 5.42, 0.639], [-6.387, 1.807, 0.639], [-3.832, 4.517, 1.916], [-3.832, 0.903, 1.916], [-1.278, 4.517, 1.916], [-1.278, 0.903, 1.916], [-6.387, 4.517, 1.916], [-6.387, 0.903, 1.916], [-2.555, 0.0, 1.916], [-2.555, 3.613, 1.916], [0.0, 0.0, 1.916], [0.0, 3.613, 1.916], [-5.11, 0.0, 1.916], [-5.11, 3.613, 1.916], [-2.555, 6.323, 3.194], [-2.555, 2.71, 3.194], [0.0, 6.323, 3.194], [0.0, 2.71, 3.194], [-5.11, 6.323, 3.194], [-5.11, 2.71, 3.194], [-1.278, 1.807, 3.194], [-1.278, 5.42, 3.194], [-6.387, 1.807, 3.194], [-6.387, 5.42, 3.194], [-3.832, 1.807, 3.194], [-3.832, 5.42, 3.194], [-1.277, 4.512, 4.458], [-7.66, 3.614, 4.46], [-2.562, 3.619, 4.464], [-6.388, 4.518, 4.472], [-1.282, 0.902, 4.472], [-6.386, 0.901, 4.471], [-7.664, -0.001, 4.47], [-5.111, 3.612, 4.474], [-2.562, -0.006, 4.476], [-3.835, 4.518, 4.481], [-3.833, 0.901, 4.474], [-5.108, -0.003, 4.47], [-1.279, 5.422, 5.721], [-1.283, 1.819, 5.724], [-0.007, 6.327, 5.734], [-2.553, 6.322, 5.749], [-2.564, 2.708, 5.744], [-7.66, 2.705, 5.739], [-5.113, 2.707, 5.746], [-5.108, 6.318, 5.75], [-6.38, 1.801, 5.744], [-6.39, 5.423, 5.753], [-3.839, 1.803, 5.755], [-3.833, 5.416, 5.774], [-1.276, 4.486, 6.978], [-7.65, 3.636, 6.973], [-2.57, 3.632, 7.006], [-0.01, -0.002, 7.046], [-1.281, 0.927, 7.046], [-5.098, -0.006, 7.016], [-3.822, 0.894, 7.039], [-2.56, -0.005, 7.054], [-6.39, 4.521, 7.035], [-6.391, 0.882, 7.028], [-5.115, 3.612, 7.057], [-3.84, 4.504, 7.07], [-1.276, 1.965, 8.119], [-1.262, 5.445, 8.185], [-0.056, 6.332, 8.245], [-2.526, 6.292, 8.254], [-5.118, 2.645, 8.255], [0.011, 2.677, 8.328], [-6.356, 1.79, 8.26], [-3.834, 1.802, 8.329], [-5.112, 6.356, 8.314], [-6.431, 5.498, 8.333], [-2.543, 2.7, 8.354], [-3.81, 5.446, 8.414], [0.025, 3.753, 9.443], [-1.248, 4.536, 9.499], [-5.16, 0.131, 9.424], [-2.528, 3.752, 9.612], [-6.487, 4.678, 9.6], [-3.892, 0.99, 9.696], [-3.717, 4.618, 9.733], [-1.644, 6.726, 10.261], [-6.542, 0.678, 10.242], [-5.272, 3.133, 10.391], [-6.405, 5.843, 11.379], [-0.86, 3.918, 11.478], [-2.528, 2.11, 11.439], [-4.589, 0.423, 11.582], [-3.557, 4.929, 12.313], [-7.392, 1.336, 12.36], [-0.634, 5.82, 13.311], [-6.422, 4.052, 13.331], [-2.582, 0.375, 13.358], [-4.516, 2.241, 13.402], [-5.472, 6.733, 14.337], [-1.642, 3.12, 14.349], [-0.66, 0.407, 15.293], [-4.481, 4.032, 15.306], [-6.427, 2.225, 15.311], [-2.573, 5.838, 15.284], [-3.532, 1.309, 16.287], [-7.372, 4.942, 16.292], [-0.625, 2.204, 17.27], [-4.506, 5.839, 17.248], [-6.42, 0.421, 17.294], [-2.55, 4.018, 17.246], [-5.472, 3.103, 18.237], [-1.591, 6.76, 18.244]]}}, {"contact_face": "(110)", "contact_strains_percent": [-4.8, -4.8], "area_angstrom2": 36.9, "formula": "B64Mo18N64Zr10", "electron_barrier_eV": 2.5, "hole_barrier_eV": 3.29, "interface_energy_J_per_m2": 3.23, "k_mesh": [6, 4, 1], "largest_force_eV_per_angstrom": 0.192, "relaxation_settled": true, "thickest_mixed_layer_angstrom": 0.0, "contact_atoms": 28, "contact_atoms_over_3.6_angstrom_from_the_semiconductors": 18, "structure_from_the_learned_potential": {"lattice_angstrom": [[5.11, 0.0, 0.0], [0.0, 7.227, 0.0], [1.265, -1.807, 34.435]], "species": ["Mo", "Mo", "Zr", "Zr", "Mo", "Mo", "Zr", "Zr", "Mo", "Mo", "N", "N", "B", "B", "N", "N", "B", "B", "N", "N", "B", "B", "N", "B", "B", "N", "N", "N", "B", "N", "B", "N", "B", "B", "N", "N", "B", "B", "B", "N", "B", "N", "N", "B", "N", "N", "N", "B", "B", "B", "N", "N", "N", "N", "B", "B", "B", "B", "N", "N", "N", "N", "B", "B", "B", "B", "N", "N", "N", "N", "B", "B", "B", "B", "N", "N", "N", "N", "B", "B", "B", "B", "N", "N", "N", "N", "B", "B", "B", "B", "N", "N", "N", "N", "B", "B", "B", "B", "B", "N", "B", "B", "N", "N", "N", "B", "N", "B", "B", "B", "N", "B", "N", "N", "B", "B", "B", "N", "B", "N", "N", "N", "N", "B", "N", "B", "B", "B", "N", "N", "B", "B", "N", "N", "B", "B", "N", "N", "Mo", "Mo", "Zr", "Zr", "Mo", "Mo", "Zr", "Zr", "Mo", "Mo", "Mo", "Mo", "Mo", "Zr", "Mo", "Zr", "Mo", "Mo"], "cartesian_positions_angstrom": [[2.554, 2.46, -14.404], [0.011, 2.461, -14.404], [1.282, 5.18, -14.422], [3.837, 6.968, -14.415], [3.834, 4.271, -13.004], [1.281, 0.64, -12.949], [3.834, 1.615, -11.763], [1.275, 3.41, -11.612], [5.103, 6.064, -11.559], [2.562, 6.061, -11.556], [2.547, 2.561, -9.653], [0.011, 2.557, -9.651], [1.277, 5.479, -9.57], [3.834, 5.522, -9.528], [5.112, 6.316, -9.497], [2.553, 6.314, -9.494], [1.281, 1.856, -9.365], [3.832, 1.876, -9.344], [3.84, 4.46, -8.388], [1.29, 4.46, -8.363], [0.009, 3.613, -8.321], [2.566, 3.607, -8.32], [1.277, 0.86, -8.285], [5.107, -0.016, -8.275], [2.559, -0.015, -8.273], [3.833, 0.875, -8.267], [0.001, 2.703, -7.041], [2.561, 2.699, -7.035], [3.837, 5.399, -7.014], [0.004, 6.296, -7.018], [1.279, 5.397, -7.016], [2.556, 6.29, -7.02], [1.28, 1.807, -6.991], [3.838, 1.801, -6.985], [3.828, 4.503, -5.755], [1.275, 4.506, -5.754], [5.108, 3.61, -5.743], [-0.001, -0.016, -5.73], [2.551, 3.606, -5.735], [1.277, 0.894, -5.748], [2.555, -0.017, -5.737], [3.83, 0.894, -5.74], [-0.003, 2.709, -4.476], [1.274, 5.413, -4.459], [2.548, 2.703, -4.469], [-0.003, 6.318, -4.467], [2.551, 6.318, -4.471], [3.83, 5.414, -4.46], [1.272, 1.802, -4.457], [3.83, 1.804, -4.456], [3.832, 4.517, -3.194], [3.832, 0.903, -3.194], [1.278, 4.517, -3.194], [1.278, 0.903, -3.194], [0.0, 0.0, -3.194], [0.0, 3.613, -3.194], [2.555, 0.0, -3.194], [2.555, 3.613, -3.194], [0.0, 6.323, -1.916], [0.0, 2.71, -1.916], [2.555, 6.323, -1.916], [2.555, 2.71, -1.916], [1.278, 1.807, -1.916], [1.278, 5.42, -1.916], [3.832, 1.807, -1.916], [3.832, 5.42, -1.916], [1.278, 0.903, -0.639], [1.278, 4.517, -0.639], [3.832, 0.903, -0.639], [3.832, 4.517, -0.639], [2.555, 3.613, -0.639], [2.555, 7.227, -0.639], [5.11, 3.613, -0.639], [5.11, 7.227, -0.639], [2.555, 2.71, 0.639], [2.555, 6.323, 0.639], [0.0, 2.71, 0.639], [0.0, 6.323, 0.639], [3.832, 5.42, 0.639], [3.832, 1.807, 0.639], [1.278, 5.42, 0.639], [1.278, 1.807, 0.639], [3.832, 4.517, 1.916], [3.832, 0.903, 1.916], [1.278, 4.517, 1.916], [1.278, 0.903, 1.916], [0.0, 0.0, 1.916], [0.0, 3.613, 1.916], [2.555, 0.0, 1.916], [2.555, 3.613, 1.916], [0.0, 6.323, 3.194], [0.0, 2.71, 3.194], [2.555, 6.323, 3.194], [2.555, 2.71, 3.194], [1.278, 1.807, 3.194], [1.278, 5.42, 3.194], [3.832, 1.807, 3.194], [3.832, 5.42, 3.194], [5.106, -0.005, 4.452], [1.276, 4.509, 4.467], [2.55, 3.605, 4.459], [2.552, -0.003, 4.458], [3.823, 4.51, 4.468], [1.273, 0.898, 4.472], [3.83, 0.899, 4.471], [-0.004, 3.611, 4.46], [5.104, 6.313, 5.737], [1.275, 5.407, 5.727], [3.824, 5.409, 5.729], [1.265, 1.801, 5.736], [2.548, 6.314, 5.741], [3.824, 1.806, 5.734], [2.54, 2.696, 5.753], [5.102, 2.699, 5.754], [5.104, 0.004, 6.977], [2.55, 0.004, 6.98], [5.103, 3.598, 7.01], [3.827, 4.491, 7.01], [2.547, 3.599, 7.014], [1.267, 4.493, 7.012], [3.827, 0.904, 7.032], [1.271, 0.901, 7.033], [5.104, 6.3, 8.253], [3.829, 5.414, 8.262], [2.545, 6.282, 8.273], [1.265, 5.41, 8.268], [3.83, 1.81, 8.316], [1.27, 1.809, 8.312], [2.548, 2.66, 8.361], [5.105, 2.664, 8.379], [5.102, 0.078, 9.33], [2.546, 0.057, 9.348], [3.829, 4.519, 9.484], [1.273, 4.514, 9.485], [5.105, 3.733, 9.509], [2.551, 3.694, 9.554], [3.812, 0.753, 9.638], [1.28, 0.756, 9.638], [1.268, 4.251, 11.552], [3.831, 4.252, 11.552], [2.548, 1.613, 11.601], [5.105, 7.034, 11.751], [2.55, 6.062, 12.942], [5.107, 2.464, 12.995], [5.104, 5.161, 14.404], [2.551, 3.374, 14.411], [1.278, 0.657, 14.395], [3.823, 0.655, 14.395], [5.104, 2.457, 15.81], [2.55, 6.077, 15.793], [1.273, 4.271, 17.211], [5.104, 6.973, 17.214], [3.825, 4.272, 17.212], [2.548, 1.557, 17.214], [2.548, 6.075, 18.632], [5.104, 2.459, 18.616]]}, "structure_relaxed_in_r2scan": {"lattice_angstrom": [[5.11, 0.0, 0.0], [0.0, 7.227, 0.0], [1.277, -1.846, 34.516]], "species": ["Mo", "Mo", "Zr", "Zr", "Mo", "Mo", "Zr", "Zr", "Mo", "Mo", "N", "N", "B", "B", "N", "N", "B", "B", "N", "N", "B", "B", "N", "B", "B", "N", "N", "N", "B", "N", "B", "N", "B", "B", "N", "N", "B", "B", "B", "N", "B", "N", "N", "B", "N", "N", "N", "B", "B", "B", "N", "N", "N", "N", "B", "B", "B", "B", "N", "N", "N", "N", "B", "B", "B", "B", "N", "N", "N", "N", "B", "B", "B", "B", "N", "N", "N", "N", "B", "B", "B", "B", "N", "N", "N", "N", "B", "B", "B", "B", "N", "N", "N", "N", "B", "B", "B", "B", "B", "N", "B", "B", "N", "N", "N", "B", "N", "B", "B", "B", "N", "B", "N", "N", "B", "B", "B", "N", "B", "N", "N", "N", "N", "B", "N", "B", "B", "B", "N", "N", "B", "B", "N", "N", "B", "B", "N", "N", "Mo", "Mo", "Zr", "Zr", "Mo", "Mo", "Zr", "Zr", "Mo", "Mo", "Mo", "Mo", "Mo", "Zr", "Mo", "Zr", "Mo", "Mo"], "cartesian_positions_angstrom": [[2.55, 2.79, -14.416], [0.007, 2.79, -14.416], [1.278, 5.494, -14.377], [3.834, 7.292, -14.379], [3.834, 4.591, -12.954], [1.279, 0.99, -12.934], [3.834, 2.003, -11.743], [1.279, 3.682, -11.593], [5.134, 6.406, -11.534], [2.533, 6.407, -11.533], [2.548, 2.635, -9.623], [0.008, 2.635, -9.622], [1.278, 5.512, -9.557], [3.833, 5.554, -9.454], [5.102, 6.331, -9.46], [2.564, 6.33, -9.46], [1.278, 1.863, -9.476], [3.833, 1.862, -9.394], [3.831, 4.483, -8.356], [1.278, 4.487, -8.345], [0.002, 3.613, -8.356], [2.552, 3.611, -8.354], [1.278, 0.899, -8.301], [5.11, 0.023, -8.279], [2.555, 0.022, -8.278], [3.832, 0.904, -8.254], [-0.001, 2.716, -7.031], [2.556, 2.715, -7.029], [3.834, 5.418, -7.022], [0.001, 6.319, -7.01], [1.276, 5.411, -7.03], [2.554, 6.314, -7.011], [1.277, 1.822, -7.015], [3.832, 1.817, -6.994], [3.832, 4.512, -5.753], [1.279, 4.51, -5.75], [5.111, 3.614, -5.754], [0.002, -0.005, -5.738], [2.554, 3.612, -5.752], [1.279, 0.902, -5.747], [2.554, -0.008, -5.741], [3.832, 0.9, -5.734], [-0.0, 2.712, -4.47], [1.278, 5.42, -4.472], [2.553, 2.708, -4.469], [-0.001, 6.321, -4.465], [2.556, 6.322, -4.465], [3.832, 5.419, -4.47], [1.275, 1.808, -4.471], [3.833, 1.807, -4.467], [3.832, 4.517, -3.194], [3.832, 0.903, -3.194], [1.278, 4.517, -3.194], [1.278, 0.903, -3.194], [0.0, 0.0, -3.194], [0.0, 3.613, -3.194], [2.555, 0.0, -3.194], [2.555, 3.613, -3.194], [0.0, 6.323, -1.916], [0.0, 2.71, -1.916], [2.555, 6.323, -1.916], [2.555, 2.71, -1.916], [1.278, 1.807, -1.916], [1.278, 5.42, -1.916], [3.832, 1.807, -1.916], [3.832, 5.42, -1.916], [1.278, 0.903, -0.639], [1.278, 4.517, -0.639], [3.832, 0.903, -0.639], [3.832, 4.517, -0.639], [2.555, 3.613, -0.639], [2.555, 7.227, -0.639], [5.11, 3.613, -0.639], [5.11, 7.227, -0.639], [2.555, 2.71, 0.639], [2.555, 6.323, 0.639], [0.0, 2.71, 0.639], [0.0, 6.323, 0.639], [3.832, 5.42, 0.639], [3.832, 1.807, 0.639], [1.278, 5.42, 0.639], [1.278, 1.807, 0.639], [3.832, 4.517, 1.916], [3.832, 0.903, 1.916], [1.278, 4.517, 1.916], [1.278, 0.903, 1.916], [0.0, 0.0, 1.916], [0.0, 3.613, 1.916], [2.555, 0.0, 1.916], [2.555, 3.613, 1.916], [0.0, 6.323, 3.194], [0.0, 2.71, 3.194], [2.555, 6.323, 3.194], [2.555, 2.71, 3.194], [1.278, 1.807, 3.194], [1.278, 5.42, 3.194], [3.832, 1.807, 3.194], [3.832, 5.42, 3.194], [5.111, 0.0, 4.467], [1.278, 4.515, 4.465], [2.556, 3.612, 4.473], [2.555, 0.002, 4.47], [3.833, 4.514, 4.465], [1.278, 0.905, 4.47], [3.833, 0.903, 4.47], [0.001, 3.612, 4.471], [5.11, 6.32, 5.736], [1.277, 5.411, 5.74], [3.832, 5.411, 5.74], [1.281, 1.806, 5.754], [2.555, 6.317, 5.744], [3.83, 1.803, 5.754], [2.557, 2.705, 5.753], [5.109, 2.701, 5.75], [5.111, 0.01, 6.995], [2.555, 0.011, 7.012], [5.111, 3.607, 7.02], [3.834, 4.507, 7.011], [2.555, 3.605, 7.033], [1.278, 4.509, 7.012], [3.833, 0.906, 7.031], [1.278, 0.908, 7.031], [5.109, 6.323, 8.255], [3.832, 5.44, 8.279], [2.556, 6.318, 8.3], [1.278, 5.442, 8.28], [3.83, 1.804, 8.354], [1.278, 1.805, 8.355], [2.554, 2.677, 8.346], [5.109, 2.676, 8.358], [5.111, 0.06, 9.39], [2.555, 0.054, 9.473], [3.84, 4.524, 9.462], [1.27, 4.524, 9.462], [5.11, 3.747, 9.459], [2.555, 3.704, 9.558], [3.824, 0.824, 9.624], [1.286, 0.825, 9.624], [1.3, 4.575, 11.537], [3.811, 4.577, 11.536], [2.556, 1.86, 11.594], [5.111, 7.397, 11.746], [2.556, 6.382, 12.935], [5.111, 2.756, 12.96], [5.111, 5.452, 14.383], [2.556, 3.656, 14.383], [1.285, 0.95, 14.418], [3.827, 0.95, 14.418], [5.111, 2.741, 15.842], [2.556, 6.352, 15.828], [1.279, 4.547, 17.26], [5.111, 7.246, 17.26], [3.833, 4.547, 17.26], [2.556, 1.829, 17.259], [2.556, 6.348, 18.691], [5.111, 2.738, 18.678]]}}], "notes_on_the_results": {"notes": ["the search could add or remove atoms at the chemical potentials given, as if from a reservoir, and the interface energy includes what that gained; had the two crystals been their only source, with pure elements left over, the same cells would give 3.36 J/m², or less if those elements reacted in turn"]}, "run_times": ["structure search with the learned potential PET-MAD, 3 runs (156 to 225 atoms): 949 to 1,480 s each on 16 vCPUs (AMD EPYC).", "r²SCAN relaxation in our DFT code, 3 runs (156 to 225 atoms): 521 to 2,079 s each on 16 vCPUs (Intel Xeon).", "r²SCAN single point in our DFT code (222 atoms): 1,302 s on 16 vCPUs (Intel Xeon).", "r²SCAN single point in our DFT code, 2 runs (156 to 225 atoms): 134 to 256 s each on 16 vCPUs (Intel Xeon)."]}